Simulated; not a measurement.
{"molecule": "TaH2F3", "what": "How trifluorodihydridotantalum ionises, takes up an electron and breaks into ions, in the gas", "formula": "H2F3Ta", "about": "Each species is calculated as one molecule in vacuum, in its lowest form found. Molecules are chosen to fill series, and some have never been made.", "series": ["The ions of MH2F3, in the gas", "The ions of TaHₙF3, in the gas", "The ions of TaH₅₋ₙFₙ, in the gas", "The ions of TaH2Fₙ, in the gas", "Ions by the loss of H from MH2F3, in the gas", "Ions by the loss of H from TaH₅₋ₙFₙ, in the gas", "Ions by the loss of H from TaH2Fₙ, in the gas", "Ions by the loss of F from MH2F3, in the gas", "Ions by the loss of F from TaHₙF3, in the gas", "Ions by the loss of F from TaH₅₋ₙFₙ, in the gas", "Ions by the loss of F from TaH2Fₙ, in the gas"], "method": {"program": "PySCF 2.15.1, with density fitting. Our own code converges most of its orbitals, by direct minimisation, moves the atoms, and does some of its sums in a faster order.", "structures": "Relaxed in ωB97X-D3(BJ) and def2-TZVP (def2-SVP on C and H past 12 atoms), with core potentials beyond Kr, and with diffuse s and p functions for an anion. Differences of its forces gave the harmonic vibrations. Hirshfeld's charges and spins rest on spherical, spin-restricted Hartree–Fock atoms in their ground configurations, with fractional fillings.", "search": "A neutral's shapes, conformers and spins were searched with the learned potential OrbMol-v2, and then with DFT. Each ion was relaxed in its likely spins, first in def2-SVP, from the neutral's structure, from forms that the potential proposed and, with up to 8 atoms, from stretched and bent ones. It's the lowest form that any start reached, even if its bonds changed. Other isomers weren't searched for, and may lie lower.", "energies": "Differences of single points on those structures, with all electrons and scalar relativity (X2C), in x2c-TZVPPall with diffuse s, p and d functions (on H, x2c-TZVPall with a diffuse s). Each electronic state is the lowest found in ωB97X-D3(BJ), and the other methods start from it. Open shells are unrestricted, and so is a singlet where that was found to lower it. The main method is ωB97M-V, whose VV10 term is added after convergence, and B2GP-PLYP is a double hybrid. Each species has the spin that is lowest in ωB97M-V, unless all three other functionals put another lower. PBE0, and r²SCAN more so, tend to spread a hole or an extra electron too widely, which makes such ions too stable. An anion counts only if it holds its electron, in ωB97M-V and at its own structure, since the energy of one that doesn't depends on the basis.", "CCSD(T)": "On BHandHLYP's determinant of the same state, in x2c-QZVPPall with diffuse s to f functions (on H, x2c-TZVPPall with diffuse s and p). The empty orbitals are cut to the natural ones with fillings over about 10⁻⁴, and MP2 adds the rest. The valence is correlated, with the outer core of groups 1 to 12 and the filled d shell of groups 13 and 14. It isn't extrapolated to a complete basis.", "shared_terms": "Every method's value includes the same spin–orbit shift, from two-component X2C with Boettger's screening, in a split-valence basis, with 30% exact and 70% non-collinear Slater exchange, whose spin part is scaled where a transition metal's spin would otherwise change. In tests that scaling itself lowered a state by up to 0.14 eV (2% of an ionisation energy), and which states had it isn't recorded. The shift can also miss much of a degenerate level's lowering, which matters most in small radicals of heavy metals. Adiabatic values and thresholds are for 0 K, with the same unscaled zero-point energies. Vertical ones have none. An affinity is positive where the anion lies below the neutral.", "neutrals_whose_search_was_refined_in_PBE0-D3(BJ)_in_dft": ["TaHF3"]}, "checks_against_measurements": ["On 24 measured vertical ionisation energies of transition metals' compounds (d⁰ and d¹⁰ halides and oxides, metallocenes and two carbonyls), ωB97M-V is off by a mean of 0.22 eV (2.3%), which passes the limit of 5% that was set beforehand, as do its trends. It had no case like this one, so this counts as unchecked.", "On 23 measured adiabatic ionisation energies of transition metals' compounds (small oxides, carbonyls, Cp compounds and three monofluorides), ωB97M-V is off by a mean of 0.22 eV (2.9%), which passes the limit of 5% that was set beforehand, as do its trends. It had no case like this one, so this counts as unchecked.", "On 36 measured adiabatic electron affinities of transition metals' compounds (mostly oxides and carbonyls, with only two halides), ωB97M-V is off by a mean of 0.20 eV (9.8%), which passes the limit of 12% that was set beforehand, as do its trends. It had no case like this one, so this counts as unchecked.", "On 14 measured vertical detachment energies (two thirds of them of metal halides' closed-shell anions), ωB97M-V is off by a mean of 0.13 eV (2.7%), but that is too few to judge. It gave no value for 1 more. Its mean signed error is -2.0%, and its largest is 0.22 eV. Its differences between related molecules are 17% off, and 5 of the 5 that are clearly not zero have the right sign. The other methods' mean errors are PBE0-D3(BJ) 11.1% on 14, r²SCAN-D4 15.0% on 14, B2GP-PLYP-D3(BJ) 5.4% on 14, CCSD(T) 1.2% on 14.", "On 16 measured thresholds of dissociative ionisation (of halomethanes, three hydrides and three carbonyls), ωB97M-V is off by a mean of 0.25 eV (2.1%), which passes the limit of 3% that was set beforehand, as do its trends. It had no case like this one, so this counts as unchecked.", "Vertical affinities and the other thresholds have no check of their own."], "check_of_the_search": "120 of these molecules, of up to 25 atoms, were drawn at random and calculated again from other starts, with twice the search. Of 63 main-group ones, 59 kept their ionisation energies and adiabatic affinity within 0.05 eV (about 0.5% of an ionisation energy), and in 1 a value changed by over 0.2 eV or only one search found the ion. Of 57 with a transition metal, 54 kept their ionisation energies and adiabatic affinity within 0.05 eV (about 0.5% of an ionisation energy), and in none a value changed by over 0.2 eV or only one search found the ion.", "check_in_a_second_code": "Psi4 1.11 repeated ωB97M-V's single points for 56 small molecules drawn at random, from its own first guess and with no search for the electronic state. Of 99 adiabatic ionisation energies and affinities, 88 agree within 0.02 eV (about 0.2% of an ionisation energy, or 1% of an affinity), and 9 differ by over 0.1 eV. In 8 of those Psi4's total energies are the higher, as they would be if it stopped in a higher state. The median difference is 0.3 meV. ", "doubts": ["Some of these results are doubtful; see the notes after them."], "ionisation": {"vertical_ionisation_energy": {"eV": {"ωB97M-V": 12.0, "PBE0-D3(BJ)": 11.76, "r²SCAN-D4": 11.55, "B2GP-PLYP-D3(BJ)": 11.89, "CCSD(T)": 11.94}, "agreement": "They agree on its sign, and span 0.45 eV (4% of ωB97M-V's).", "of_which_eV": {"spin–orbit": 0.0}}, "adiabatic_ionisation_energy": {"the_ion_is": "rearranged", "eV": {"ωB97M-V": 9.0, "PBE0-D3(BJ)": 8.97, "r²SCAN-D4": 8.94, "B2GP-PLYP-D3(BJ)": 8.95, "CCSD(T)": 9.0}, "agreement": "They agree on its sign, and span 0.06 eV (1% of ωB97M-V's).", "of_which_eV": {"zero-point": -0.03, "spin–orbit": -0.03}}, "the_ion's_relaxation_from_the_neutral's_structure_in_ωB97M-V_eV": -2.94, "the_orbital_that_is_emptied_in_ωB97M-V": {"percent_on": {"H 1s": 56, "Ta 5d": 25, "F 2p": 14}, "rms_radius_Å": 1.7, "without_that_electron_it_is_a": "doublet"}, "notes": ["TaH2F3⁺ has 1 new H–H contact at a bonding distance (0.76 Å).", "A spectrum is unlikely to show the adiabatic value, since that form is so unlike the neutral, and a barrier may lie between them.", "In the search's def2-SVP, the lowest form with the neutral's bonds is a doublet 1.6 eV higher, which may not be a minimum."]}, "attachment": {"vertical_electron_affinity": {"eV": {"ωB97M-V": 0.54, "PBE0-D3(BJ)": 0.55, "r²SCAN-D4": 0.54, "B2GP-PLYP-D3(BJ)": 0.47, "CCSD(T)": 0.54}, "agreement": "They agree on its sign, and span 0.08 eV (15% of ωB97M-V's).", "of_which_eV": {"spin–orbit": 0.06}}, "adiabatic_electron_affinity": {"eV": {"ωB97M-V": 1.37, "PBE0-D3(BJ)": 1.26, "r²SCAN-D4": 1.21, "B2GP-PLYP-D3(BJ)": 1.28, "CCSD(T)": 1.38}, "agreement": "They agree on its sign, and span 0.17 eV (12% of ωB97M-V's).", "of_which_eV": {"zero-point": 0.1, "spin–orbit": -0.03}}, "anion's_vertical_detachment_energy": {"eV": {"ωB97M-V": 2.36, "PBE0-D3(BJ)": 2.31, "r²SCAN-D4": 2.25, "B2GP-PLYP-D3(BJ)": 2.27, "CCSD(T)": 2.31}, "agreement": "They agree on its sign, and span 0.11 eV (5% of ωB97M-V's).", "of_which_eV": {"spin–orbit": 0.0}}, "the_ion's_relaxation_from_the_neutral's_structure_in_ωB97M-V_eV": -0.81, "the_extra_electron's_orbital_in_the_relaxed_anion_in_ωB97M-V": {"percent_on": {"Ta 5d": 77, "H 1s": 8, "Ta 6s": 7, "beyond the free atoms' filled and partly filled shells": 4}, "rms_radius_Å": 1.5, "without_that_electron_it_is_a": "singlet"}}, "breaking": {"a_threshold_is": "The least energy that an electron has to bring, for two parts at rest in their lowest forms. An ion can appear later than that, since no barrier or rate of breaking is calculated, and attachment happens only at the molecule's resonances, which aren't calculated either. A negative threshold means that the step gives out energy. To break a bond into neutrals or an ion pair, an electron usually has to excite the molecule first, which can take several eV more than the energy given. Only the breaks that are listed were calculated, and another, such as one within a ligand or the loss of H2 or HX, may need less.", "breaks": [{"parts": [{"species": "TaHF3", "name": "trifluorohydridotantalum", "spins": {"TaHF3": "doublet", "TaHF3⁺": "singlet", "TaHF3⁻": "singlet"}, "in_ωB97M-V_eV": {"adiabatic ionisation energy": 7.68, "adiabatic electron affinity": 1.24}}, {"species": "H", "name": "hydrogen atom", "spins": {"H": "doublet", "H⁺": "singlet", "H⁻": "singlet"}, "in_ωB97M-V_eV": {"adiabatic ionisation energy": 13.45, "adiabatic electron affinity": 0.76}}], "thresholds": [{"bond dissociation energy at 0 K": "TaH2F3 → TaHF3 + H", "eV": {"ωB97M-V": 2.78, "PBE0-D3(BJ)": 2.73, "r²SCAN-D4": 2.83, "B2GP-PLYP-D3(BJ)": 2.77, "CCSD(T)": 2.83}, "agreement": "They agree on its sign, and span 0.10 eV (4% of ωB97M-V's).", "of_which_eV": {"zero-point": -0.25, "spin–orbit": -0.01}}, {"dissociative ionisation": "e⁻ + TaH2F3 → TaHF3⁺ + H + 2 e⁻", "eV": {"ωB97M-V": 10.46, "PBE0-D3(BJ)": 10.37, "r²SCAN-D4": 10.43, "B2GP-PLYP-D3(BJ)": 10.39, "CCSD(T)": 10.47}, "agreement": "They agree on its sign, and span 0.10 eV (1% of ωB97M-V's).", "of_which_eV": {"zero-point": -0.2, "spin–orbit": -0.03}, "dissociation_energy_of_TaH2F3⁺_into_these_in_ωB97M-V_eV": 1.46}, {"dissociative ionisation": "e⁻ + TaH2F3 → TaHF3 + H⁺ + 2 e⁻", "eV": {"ωB97M-V": 16.23, "PBE0-D3(BJ)": 16.36, "r²SCAN-D4": 16.44, "B2GP-PLYP-D3(BJ)": 16.35, "CCSD(T)": 16.43}, "agreement": "They agree on its sign, and span 0.21 eV (1% of ωB97M-V's).", "of_which_eV": {"zero-point": -0.25, "spin–orbit": -0.01}, "dissociation_energy_of_TaH2F3⁺_into_these_in_ωB97M-V_eV": 7.23}, {"dissociative attachment": "e⁻ + TaH2F3 → TaHF3⁻ + H", "eV": {"ωB97M-V": 1.54, "PBE0-D3(BJ)": 1.67, "r²SCAN-D4": 1.82, "B2GP-PLYP-D3(BJ)": 1.56, "CCSD(T)": 1.49}, "agreement": "They agree on its sign, and span 0.33 eV (21% of ωB97M-V's).", "of_which_eV": {"zero-point": -0.28, "spin–orbit": -0.04}, "dissociation_energy_of_TaH2F3⁻_into_these_in_ωB97M-V_eV": 2.91}, {"dissociative attachment": "e⁻ + TaH2F3 → TaHF3 + H⁻", "eV": {"ωB97M-V": 2.02, "PBE0-D3(BJ)": 2.14, "r²SCAN-D4": 2.15, "B2GP-PLYP-D3(BJ)": 2.27, "CCSD(T)": 2.11}, "agreement": "They agree on its sign, and span 0.25 eV (12% of ωB97M-V's).", "of_which_eV": {"zero-point": -0.25, "spin–orbit": -0.01}, "dissociation_energy_of_TaH2F3⁻_into_these_in_ωB97M-V_eV": 3.39}, {"ion pair": "e⁻ + TaH2F3 → TaHF3⁺ + H⁻ + e⁻", "eV": {"ωB97M-V": 9.7, "PBE0-D3(BJ)": 9.79, "r²SCAN-D4": 9.75, "B2GP-PLYP-D3(BJ)": 9.88, "CCSD(T)": 9.75}, "agreement": "They agree on its sign, and span 0.18 eV (2% of ωB97M-V's).", "of_which_eV": {"zero-point": -0.2, "spin–orbit": -0.03}}]}, {"parts": [{"species": "TaH2F2", "name": "difluorodihydridotantalum", "spins": {"TaH2F2": "doublet", "TaH2F2⁺": "singlet", "TaH2F2⁻": "singlet"}, "in_ωB97M-V_eV": {"adiabatic ionisation energy": 8.08, "adiabatic electron affinity": 0.7}}, {"species": "F", "name": "fluorine atom", "spins": {"F": "doublet", "F⁺": "triplet", "F⁻": "singlet"}, "in_ωB97M-V_eV": {"adiabatic ionisation energy": 17.43, "adiabatic electron affinity": 3.34}}], "thresholds": [{"bond dissociation energy at 0 K": "TaH2F3 → TaH2F2 + F", "eV": {"ωB97M-V": 5.72, "PBE0-D3(BJ)": 5.68, "r²SCAN-D4": 5.94, "B2GP-PLYP-D3(BJ)": 5.8, "CCSD(T)": 5.77}, "agreement": "They agree on its sign, and span 0.26 eV (5% of ωB97M-V's).", "of_which_eV": {"zero-point": -0.15, "spin–orbit": 0.01}}, {"dissociative ionisation": "e⁻ + TaH2F3 → TaH2F2⁺ + F + 2 e⁻", "eV": {"ωB97M-V": 13.8, "PBE0-D3(BJ)": 13.73, "r²SCAN-D4": 13.93, "B2GP-PLYP-D3(BJ)": 13.82, "CCSD(T)": 13.83}, "agreement": "They agree on its sign, and span 0.20 eV (1% of ωB97M-V's).", "of_which_eV": {"zero-point": -0.08, "spin–orbit": -0.02}, "dissociation_energy_of_TaH2F3⁺_into_these_in_ωB97M-V_eV": 4.79}, {"dissociative ionisation": "e⁻ + TaH2F3 → TaH2F2 + F⁺ + 2 e⁻", "eV": {"ωB97M-V": 23.15, "PBE0-D3(BJ)": 23.11, "r²SCAN-D4": 23.46, "B2GP-PLYP-D3(BJ)": 23.17, "CCSD(T)": 23.09}, "agreement": "They agree on its sign, and span 0.37 eV (2% of ωB97M-V's).", "of_which_eV": {"zero-point": -0.15, "spin–orbit": 0.01}, "dissociation_energy_of_TaH2F3⁺_into_these_in_ωB97M-V_eV": 14.14}, {"dissociative attachment": "e⁻ + TaH2F3 → TaH2F2⁻ + F", "eV": {"ωB97M-V": 5.02, "PBE0-D3(BJ)": 5.08, "r²SCAN-D4": 5.34, "B2GP-PLYP-D3(BJ)": 5.11, "CCSD(T)": 4.97}, "agreement": "They agree on its sign, and span 0.37 eV (7% of ωB97M-V's).", "of_which_eV": {"zero-point": -0.17, "spin–orbit": -0.04}, "dissociation_energy_of_TaH2F3⁻_into_these_in_ωB97M-V_eV": 6.39}, {"dissociative attachment": "e⁻ + TaH2F3 → TaH2F2 + F⁻", "eV": {"ωB97M-V": 2.38, "PBE0-D3(BJ)": 2.46, "r²SCAN-D4": 2.65, "B2GP-PLYP-D3(BJ)": 2.45, "CCSD(T)": 2.42}, "agreement": "They agree on its sign, and span 0.27 eV (11% of ωB97M-V's).", "of_which_eV": {"zero-point": -0.15, "spin–orbit": 0.01}, "dissociation_energy_of_TaH2F3⁻_into_these_in_ωB97M-V_eV": 3.75}, {"ion pair": "e⁻ + TaH2F3 → TaH2F2⁺ + F⁻ + e⁻", "eV": {"ωB97M-V": 10.46, "PBE0-D3(BJ)": 10.51, "r²SCAN-D4": 10.64, "B2GP-PLYP-D3(BJ)": 10.47, "CCSD(T)": 10.49}, "agreement": "They agree on its sign, and span 0.18 eV (2% of ωB97M-V's).", "of_which_eV": {"zero-point": -0.08, "spin–orbit": -0.02}}]}], "notes": ["In ωB97M-V the lowest dissociative ionisation here is e⁻ + TaH2F3 → TaHF3⁺ + H + 2 e⁻, at 10.46 eV. It's the lowest in the other methods too.", "In ωB97M-V the lowest dissociative attachment here is e⁻ + TaH2F3 → TaHF3⁻ + H, at 1.54 eV. It's the lowest in the other methods too."]}, "structures": [{"species": "TaH2F3", "spin": "singlet", "starts_relaxed": {"by the learned potential": 16, "by DFT": 6}, "in_ωB97X-D3(BJ)": {"parts": [{"part": "Ta", "count": 1, "Hirshfeld_charge_e": 0.84}, {"part": "H", "count": 2, "distances_Å": {"Ta–H": 1.75}, "Hirshfeld_charge_e": -0.11}, {"part": "F", "count": 1, "distances_Å": {"Ta–F": 1.853}, "Hirshfeld_charge_e": -0.2}, {"part": "F", "count": 2, "distances_Å": {"Ta–F": 1.871}, "Hirshfeld_charge_e": -0.22}], "angles_degrees": {"F–Ta–F": [98, 164], "F–Ta–H": [86, 119, 120], "H–Ta–H": [121]}, "zero_point_energy_eV": 0.589, "harmonic_wavenumbers_cm⁻¹": "136 159 216 484 671 674 701 792 832 880 1970 1981", "atoms_Å": "Ta 0.000 0.000 0.000; H 1.714 0.349 -0.049; H -1.068 0.534 -1.280; F -0.695 -0.948 1.432; F -0.198 1.721 0.706; F 0.393 -1.455 -1.109"}}, {"species": "TaH2F3⁺", "spin": "doublet", "⟨S²⟩_in_ωB97M-V": 0.75, "starts_relaxed": {"by the learned potential": 22, "by DFT": 9}, "in_ωB97X-D3(BJ)": {"parts": [{"part": "Ta", "count": 1, "Hirshfeld_charge_e": 1.18, "Hirshfeld_spin": 0.91}, {"part": "H", "count": 1, "distances_Å": {"Ta–H": 2.279}, "Hirshfeld_charge_e": 0.08, "Hirshfeld_spin": 0.02}, {"part": "H", "count": 1, "distances_Å": {"Ta–H": 2.351}, "Hirshfeld_charge_e": 0.1, "Hirshfeld_spin": 0.03}, {"part": "F", "count": 3, "distances_Å": {"Ta–F": 1.811}, "Hirshfeld_charge_e": -0.11, "Hirshfeld_spin": 0.01}], "angles_degrees": {"F–Ta–F": [113, 124], "F–Ta–H": [75, 83, 139, 158], "H–Ta–H": [19]}, "zero_point_energy_eV": 0.563, "harmonic_wavenumbers_cm⁻¹": "120 167 177 189 239 351 540 758 765 780 867 4136", "atoms_Å": "Ta 0.000 0.000 0.000; H 1.025 1.500 -1.376; H 0.345 1.568 -1.717; F 0.416 -1.062 1.407; F -0.997 1.443 0.484; F -0.235 -0.936 -1.542"}}, {"species": "TaH2F3⁻", "spin": "doublet", "⟨S²⟩_in_ωB97M-V": 0.75, "starts_relaxed": {"by the learned potential": 22, "by DFT": 9}, "in_ωB97X-D3(BJ)": {"parts": [{"part": "Ta", "count": 1, "Hirshfeld_charge_e": 0.35, "Hirshfeld_spin": 0.87}, {"part": "H", "count": 2, "distances_Å": {"Ta–H": 1.808}, "Hirshfeld_charge_e": -0.21, "Hirshfeld_spin": 0.05}, {"part": "F", "count": 1, "distances_Å": {"Ta–F": 1.987}, "Hirshfeld_charge_e": -0.35, "Hirshfeld_spin": 0.02}, {"part": "F", "count": 2, "distances_Å": {"Ta–F": 1.915}, "Hirshfeld_charge_e": -0.29, "Hirshfeld_spin": 0.01}], "angles_degrees": {"F–Ta–F": [87, 174], "F–Ta–H": [92, 139], "H–Ta–H": [83]}, "zero_point_energy_eV": 0.485, "harmonic_wavenumbers_cm⁻¹": "80 187 213 311 501 539 578 614 664 676 1690 1766", "atoms_Å": "Ta 0.000 0.000 0.000; H 1.755 0.434 -0.038; H -0.034 0.967 -1.528; F -1.257 -1.026 1.146; F -0.430 1.534 1.063; F 0.313 -1.630 -0.955"}}], "notes_on_the_results": {"doubts": ["The triplet of TaH2F2⁻ lies too close to its singlet to be sure of its spin."]}, "run_times": ["search over shapes, conformers and spins, with the learned potential OrbMol-v2, 2 runs (5 to 6 atoms): 11 to 16 s each on 4 vCPUs (AMD EPYC, Intel Xeon).", "ωB97X-D3(BJ) relaxations of a neutral species, with its vibrations, and its single points in four functionals and with spin–orbit coupling, and its ions at that structure, its Hartree–Fock orbitals and its dipole in small fields, in PySCF, 5 runs (1 to 6 atoms): 6 to 694 s each on 4 vCPUs (AMD EPYC, Intel Xeon).", "CCSD(T) in a quadruple-zeta basis, in PySCF, 12 runs (5 to 6 atoms): 109 to 1,012 s each on 16 vCPUs (AMD EPYC).", "search over the ions' shapes, conformers and spins, with the learned potential OrbMol-v2, 3 runs (5 to 6 atoms): 21 to 28 s each on 4 vCPUs (AMD EPYC).", "ωB97X-D3(BJ) relaxations of a cation, with its vibrations, and its single points in four functionals and with spin–orbit coupling, in PySCF, 5 runs (1 to 6 atoms): 4 to 697 s each on 4 vCPUs (AMD EPYC).", "ωB97X-D3(BJ) relaxations of an anion, with its vibrations, and its single points in four functionals and with spin–orbit coupling, in PySCF, 5 runs (1 to 6 atoms): 4 to 704 s each on 4 vCPUs (AMD EPYC).", "CCSD(T) in a quadruple-zeta basis, in PySCF, 6 runs (1 atoms): 4 to 8 s each on 4 vCPUs (AMD EPYC).", "CCSD(T) in a quadruple-zeta basis, in PySCF, 6 runs (5 atoms): 63 to 298 s each on 8 vCPUs (AMD EPYC, Intel Xeon)."]}